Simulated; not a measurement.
{"title": "Selective deposition: Ru(PhEt)(Et-chd) [(1-ethyl-1,4-cyclohexadiene)(ethylbenzene)ruthenium] on a layer of the inhibitor SiMe₃(NMe₂) [(dimethylamino)trimethylsilane] on methylated amorphous SiO₂ (a model of SiOCH), with 2.8 Si–CH₃ and 1.4 OH per nm²", "layer": {"each_molecule_binds_by": "SiMe₃(NMe₂) + H* → SiC₃H₉* + C₂H₇N", "molecules_in_the_full_cell": 1, "molecules_per_nm2": 0.7, "note": "The layer is taken as given here, whether or not it would form and last at a process's temperature."}, "notation": "A star marks what is bound to the surface, and an inhibitor's group is written as its formula in square brackets.", "series": [{"series": "Selective deposition: Ru(PhEt)(Et-chd) [(1-ethyl-1,4-cyclohexadiene)(ethylbenzene)ruthenium] on a layer of SiMe₃(NMe₂) [(dimethylamino)trimethylsilane] on each surface", "what_changes": "the surface"}, {"series": "Selective deposition: each precursor on a layer of SiMe₃(NMe₂) [(dimethylamino)trimethylsilane] on methylated amorphous SiO₂ (a model of SiOCH), with 2.8 Si–CH₃ and 1.4 OH per nm²", "what_changes": "the precursor"}, {"series": "Selective deposition: Ru(PhEt)(Et-chd) [(1-ethyl-1,4-cyclohexadiene)(ethylbenzene)ruthenium] on a layer of each inhibitor on methylated amorphous SiO₂ (a model of SiOCH), with 2.8 Si–CH₃ and 1.4 OH per nm²", "what_changes": "the inhibitor"}], "method": {"slab": "The slab was cut from a glass that the learned potential PET-MAD-S 1.6 quenched from the melt, and that r²SCAN+rVV10 relaxed to zero stress. Its lower part is held, and the cut bonds there are capped with H or OH. That potential chose which silanols to condense, and CH₃ then took the place of four of the six OH that were left. One OH lies in the open, and the other is sheltered, on a Si that also bears a CH₃. r²SCAN+rVV10 relaxed that, and found none of a learned potential's annealed forms lower. Learned potentials proposed the layer's packing. For this record DFT relaxed all but the 34 held atoms of the slab's 121 (Si₃₀C₇H₂₈O₅₆), in a periodic cell of 12.05 by 12.04 Å at 91° (1.45 nm²) that is 30 Å high.", "dft": "Plane-wave PAW DFT, with a cutoff of 540 eV (around which the plane waves fade out), the Γ point alone, Gaussian smearing of 0.01 eV and a dipole correction. Each gas is one molecule in a box, at the same cutoff. Structures were converged on r²SCAN+rVV10's own forces, to 0.05 eV/Å, or at worst 0.1, unless a doubt says otherwise, by our optimiser, in which a learned potential only chooses the next point. Each energy is then a single point with a search for lower electronic states, magnetic ones included. The values in HSE06-D3(BJ), optB88-vdW, rev-vdW-DF2 and ωB97M-V are such single points on r²SCAN+rVV10's structures, and not those methods' own minima or saddles.", "search": "The structures were proposed by the potential PET-MAD (PET-MAD-S 1.6, learned from r²SCAN without spin), with D3(BJ) added. For binding, the whole precursor was dropped on the layer from up to 32 starts, and the lowest were briefly annealed with the layer. A reaction's own start counts as bound too, unless the potential's way in to it has a hump that would hinder it. A lower start behind such a hump is noted, or listed as a reaction if it binds by over 1.8 eV. Each search's energies count from the lowest, in DFT, of a few forms of the layer alone, among them any lower one that it had itself made. These reactions were searched, unless a note says otherwise: the sort that is fastest on the clean face and up to two others, at the roomiest places that the layer leaves, and the likeliest of a few sorts of attack on the inhibitor. For each, the precursor was lowered into the layer from up to 32 starts, held with its bonds half made, and annealed. The lowest structures were climbed to saddles, or scanned along those bonds. Where the top was low, the precursor was also drawn back out by stages, to look for a higher point on its way in. DFT then converged the best path's top and its products, but didn't follow the path between them. A saddle has a negative curvature in DFT along the reacting bonds, and may have soft unstable motions besides. Where none was reached, the top is a structure that springs held, without the springs' energy, which can lie above or below the true saddle. Where the way in has a top too, the values are for the one whose free energy at 500 K is estimated to be higher, and each rate takes whichever is higher by its own method and temperature. A second learned potential also annealed some of the best structures, and its structure is used where DFT found that clearly lower. A lower pose or path, or another reaction altogether, may exist.", "states": "All of these are r²SCAN+rVV10's, unless a key names another method. An atom's number is its place in the cell, and a bonded neighbour is any atom within about 1.3 times the sum of the covalent radii, which at a saddle can be a mere contact. Energies count from the surface before the step, with any arriving gas far away. A slab's gap and edges are those of the whole thin slab at its k-points, surface states and underside included, so they aren't the material's own. The dipole is the whole cell's, and is positive where its positive end is on top. The room above a site is the mean distance to the inhibitors' nearest heavy atom from points 1.5, 3 and 4.5 Å above it, each counted up to 6 Å. Positions are those of the precursor and the atoms that hold it, with the vacuum along +z.", "rates": "Rates are by transition-state theory, from each named method's energies on r²SCAN+rVV10's structures, with a value for each temperature. The spread is the range of the methods' logarithms. rev-vdW-DF2 and optB88-vdW are close kin, so their agreement shows little. Gases are ideal, with their translation, rigid rotation, symmetry number and spin. Estimated vibrations come from a rule of ours, which turns a gas's rigid motions into soft vibrations and is fitted to calculated ones, so their prefactors are only typical ones. On 919 calculated states, most of them outside that fit, it misses the free energy's thermal part by 12% on average (about 13-fold in a rate at 280 °C), and by far more with bulky ligands, so it's shifted to match a like calculated state where there is one. For a bulky precursor that is bonded or reacting on an insulator's layer, that shift instead comes from fits of ours to how tightly its structure is held, made on about 4,000 calculated states. With each face left out in turn, they miss those states' thermal part by 5% on average (about threefold in a rate at 250 °C). They're less sure in the most crowded states, and at a top that is no saddle. Every site is taken to cover 0.2 nm², to match the calculated one, to ignore its neighbours and to trap each molecule that strikes it while it's empty. Desorption follows from that by detailed balance. “At once” marks a constant over kT/h, about 10¹³ s⁻¹, where this theory fails and no spread is given. A reaction's rate is how fast an unreacted site is converted for good, if that were its only reaction. A product can fall back until its by-product leaves, or until a further step uses it up, which is assumed to take a second. Only the time that a site spends unreacted is counted, so a rate can exceed that step's. The rate includes the wait for a molecule, so it can't exceed the collisions, and methods that all reach that limit may still differ on the barrier. Tunnelling, other conformers and a weakly bound molecule's free gliding are left out, so the spread isn't the whole error. These are single steps on an ideal face, and not rates of growth."}, "known_errors": ["This method's transition states missed our check against measurements: r²SCAN+rVV10 put 18 of 19, mostly of small molecules on silicon and metals, lower against the gas than experiments do, and was off by 0.38 eV on average (76% of their mean size, or 3.7 decades in a rate at 250 °C), and rev-vdW-DF2 by 0.30 eV (59%). A second check judged r²SCAN+rVV10's mean errors by pass marks that we fixed beforehand. Its measurements are mostly of small molecules, and its desorptions mostly of weakly bound ones, near 200 K. The 55 free-energy barriers to desorption from metals were 22% off, mostly too high, which passes, but is no better than guessing one value for all (rev-vdW-DF2 was 30% off, mostly too low, and misses). Without Au and Ag r²SCAN+rVV10's error is 32%, which would miss. The 31 on bare oxides and graphite were 18% off, which passes (rev-vdW-DF2 was 29% off, and misses). The 20 prefactors of desorption were 1.5 decades off, mostly too high, which only just passes, but is no better than guessing one value for all. The 16 free-energy barriers to a first reaction on metals were 26% off, mostly too low, which misses (rev-vdW-DF2 was 26% off, mostly too low, and misses). The 14 free-energy barriers to a layer's decomposition on metals were 51% off, mostly too high, which misses, and is no better than guessing one value for all (rev-vdW-DF2 was 50% off, and misses). The worst was four times too high, in a perfect layer that left its fragments no free site, and 3 more layers gave no value. The 10 chances that a precursor reacts at a collision were 4.2 decades off, too high in 8, which misses, and is no better than guessing one value for all (rev-vdW-DF2 was 4.0 decades off, too high in 8, and misses). About half of those references are our estimates from the dose that saturates a face, whereas the calculation is for its best site. The 12 chances that H₂ or CH₄ reacts at a collision with a metal were 1.6 decades off, too high in 12, which passes (rev-vdW-DF2 was 1.0 decades off, too high in 10, and passes). The 43 full layers' densities were 27% off, which misses. On metals the outcome was right for 42 of 43 molecules that react on heating, and 18 of 27 that leave whole, which misses. Another 5 of its slowest cases hadn't ended. No rate was checked for a precursor of Mo, Ru or Hf, on a native oxide, or for any precursor on a layer.", "The layer is one packing in a small periodic cell, on an ideal slab, and a missing molecule repeats in every cell. A real layer has a range of gaps, and boundaries and dirt, and can spread aside to make room. A co-reactant can also change it, as by hydrolysing a silane's remaining ligands. So these numbers don't say whether a real film grows. No barrier in a layer has been checked against a measurement.", "Forty cases on layers were searched again, from another seed and with twice the effort. In r²SCAN+rVV10, 76 bound states moved by 0.06 eV on average (5% of the binding), and three were lower by 0.2 to 0.9 eV. 126 reactions' tops moved by 0.15 eV (13% of their mean distance from the gas's level): 12 were lower by 0.2 to 1.3 eV, and 14 higher by 0.2 to 1.0. So the fastest rate at 250 °C moved over a hundredfold on 17 of 75 faces. Both searches share their potentials and their rules for sites, and can miss the same path.", "Outside the rates, energies are electronic ones, extrapolated to no smearing, with no zero-point, thermal or entropy terms and no spin–orbit coupling. They hold for this slab and coverage, and the slab's size wasn't varied for this case.", "These are calculated steps on ideal slabs, and no forecast of whether or where a film grows, even where the methods agree. A rule that we built on such steps called 22 of 50 published cases of selective deposition rightly (44%), where always saying “no selectivity” gets 25.", "The SiOCH slab may not be in its lowest form. "], "doubts": ["This is one patch of 1.5 nm² of one glass, whose sites differ from each other and from other patches'. It has strained small rings, and hollows about 5 Å deep. Its methyls are all on top, where a real low-k film also has them inside, and often pores."], "on_the_full_layer": {"the_layer_alone": {"room_above_the_roomiest_site_Å": 6.0, "gap_eV": {"r²SCAN+rVV10": 5.81, "HSE06-D3(BJ)": 6.68}, "band_edges_from_the_vacuum_eV": {"r²SCAN+rVV10": {"highest_filled": -7.05, "lowest_empty": -1.24}, "HSE06-D3(BJ)": {"highest_filled": -7.72, "lowest_empty": -1.04}}, "dipole_e_Å": 0.0}, "binding": {"doubts": ["Some of these results are doubtful; see the notes after them."], "value": {"quantity": "adsorption energy of the whole precursor, which is negative where it binds", "eV": {"r²SCAN+rVV10": -0.79, "HSE06-D3(BJ)": -0.92, "optB88-vdW": -1.1, "rev-vdW-DF2": -0.76, "ωB97M-V": -0.9}, "agreement": "The slab's 5 methods with dispersion agree on the sign, and span 0.34 eV, or 43% of r²SCAN+rVV10's value."}, "held_by": "no bond or hydrogen bond, going by distances", "shortest_distances_Å": {"its H to the face's O": 2.59}, "height_of_its_Ru_above_the_undisturbed_layer's_highest_heavy_atom_Å": 0.7, "bader_charge_of_the_bound_molecule_e": 0.01, "notes_on_the_results": {"doubts": ["The bound precursor comes within 3.0 Å of its periodic image, so its energy includes that contact."]}}, "reactions": [{"sort": "addition of the face's O–H to its Et-chd ligand and its Ru", "equation": "O–H* + Ru(PhEt)(Et-chd) → O–Ru(PhEt)(Et-chd·H)*", "outcome": "DFT converged a saddle, which in the learned potential leads from the whole precursor to the products. On the way in between the inhibitors, the potential found no hump that lay above both its own top of the reaction and a level 1.1 eV under the gas.", "values": [{"quantity": "energy of the saddle, from the layer and the gas apart", "eV": {"r²SCAN+rVV10": 1.35, "HSE06-D3(BJ)": 1.37, "optB88-vdW": 0.89, "rev-vdW-DF2": 1.43, "ωB97M-V": 1.49}, "agreement": "The slab's 5 methods with dispersion agree on the sign, and span 0.60 eV, or 44% of r²SCAN+rVV10's value."}, {"quantity": "barrier, from the bound precursor to the saddle", "eV": {"r²SCAN+rVV10": 2.14, "HSE06-D3(BJ)": 2.29, "optB88-vdW": 2.0, "rev-vdW-DF2": 2.19, "ωB97M-V": 2.39}, "agreement": "The slab's 5 methods with dispersion span 0.39 eV, or 18% of r²SCAN+rVV10's value."}, {"quantity": "that top less the same reaction's on the clean face, each from its own reactants apart, in its own cell and at its own best site, which needn't be the same one", "eV": {"r²SCAN+rVV10": 0.86, "HSE06-D3(BJ)": 0.87, "optB88-vdW": 0.72, "rev-vdW-DF2": 0.88, "ωB97M-V": 1.01}, "agreement": "The slab's 5 methods with dispersion agree on the sign, and span 0.29 eV, or 34% of r²SCAN+rVV10's value."}, {"quantity": "reaction energy with all the products on the surface, from the layer and the gas apart", "eV": {"r²SCAN+rVV10": -0.14, "HSE06-D3(BJ)": -0.05, "optB88-vdW": -0.48, "rev-vdW-DF2": 0.04, "ωB97M-V": -0.26}, "agreement": "The slab's 5 methods with dispersion disagree on the sign, and span 0.52 eV, or 371% of r²SCAN+rVV10's value."}], "states": [{"state": "the reaction's top", "energy_eV": 1.35, "lengths_Å": {"H108–C146": 1.4, "Ru122–O107": 2.31, "O107–H108": 1.4, "Ru122–C146": 2.17}, "height_of_its_Ru_above_the_undisturbed_layer's_highest_heavy_atom_Å": -1.1, "bonded_neighbours_Å": {"O107": "Si72 1.59, Ru122 2.31", "H108": "C146 1.40, Ru122 1.79", "Ru122": "H108 1.79, C147 2.09, C144 2.09, C143 2.15, C146 2.17, C129 2.17, C130 2.33, O107 2.31", "C146": "H157 1.10, H108 1.40, C147 1.46, C145 1.52, Ru122 2.17"}, "bader_charges_e": {"O107": -1.48, "H108": 0.28, "Ru122": 0.75, "C146": -0.19}, "gap_eV": {"r²SCAN+rVV10": 2.32, "HSE06-D3(BJ)": 3.37}, "dipole_e_Å": 0.34}, {"state": "the products on the surface", "energy_eV": -0.14, "lengths_Å": {"H108–C146": 1.09, "Ru122–O107": 2.06, "O107–H108": 2.42, "Ru122–C146": 2.99}, "height_of_its_Ru_above_the_undisturbed_layer's_highest_heavy_atom_Å": -1.5, "bonded_neighbours_Å": {"O107": "Si72 1.57, Ru122 2.06", "H108": "C146 1.09", "Ru122": "O107 2.06, 9 C at 2.14 to 2.31", "C146": "H108 1.09, H157 1.10, C147 1.51, C145 1.54"}, "bader_charges_e": {"O107": -1.5, "H108": 0.01, "Ru122": 0.95, "C146": 0.06}, "gap_eV": {"r²SCAN+rVV10": 2.72, "HSE06-D3(BJ)": 3.79}, "dipole_e_Å": 0.33}], "positions_Å": {"the reaction's top": "Si72 8.52 6.45 14.70; O107 7.40 6.00 15.73; H108 7.52 6.65 16.96; Ru122 5.77 6.47 17.30; C123 3.05 1.90 16.01; C124 3.89 2.82 16.89; C125 4.09 4.19 16.30; C126 4.59 4.34 15.01; C127 4.78 5.60 14.46; C128 4.38 6.74 15.15; C129 3.79 6.63 16.43; C130 3.75 5.35 17.04; H131 2.06 2.31 15.83; H132 3.53 1.74 15.04; H133 2.95 0.92 16.48; H134 4.86 2.35 17.06; H135 3.42 2.92 17.88; H136 4.85 3.46 14.43; H137 5.22 5.69 13.48; H138 4.45 7.71 14.68; H139 3.25 7.47 16.84; H140 3.24 5.22 17.98; C141 3.46 8.26 20.85; C142 3.56 7.53 19.51; C143 4.99 7.29 19.13; C144 5.73 8.26 18.39; C145 7.22 8.34 18.63; C146 7.63 6.90 18.34; C147 6.83 5.89 19.01; C148 5.82 6.37 20.02; H149 2.42 8.45 21.12; H150 3.91 7.67 21.65; H151 3.99 9.22 20.81; H152 3.06 8.14 18.74; H153 3.01 6.59 19.58; H154 5.21 9.11 17.96; H155 7.49 8.68 19.64; H156 7.70 9.02 17.92; H157 8.69 6.69 18.17; H158 7.22 4.88 19.08; H159 5.20 5.54 20.36; H160 6.25 6.86 20.91"}}, {"sort": "loss of its Et-chd to the gas", "equation": "Ru(PhEt)(Et-chd) → Ru(PhEt)* + Et-chd", "outcome": "Its products lie above any top that was found, so it rises to them.", "values": [{"quantity": "reaction energy with its last product in the gas, from the layer and the gas apart", "eV": {"r²SCAN+rVV10": 3.24, "HSE06-D3(BJ)": 3.11, "optB88-vdW": 3.05, "rev-vdW-DF2": 3.31, "ωB97M-V": 3.02}, "agreement": "The slab's 5 methods with dispersion agree on the sign, and span 0.29 eV, or 9% of r²SCAN+rVV10's value."}], "states": [{"state": "the surface without what leaves", "energy_eV": 3.24, "lengths_Å": {"Ru122–O107": 2.37}, "height_of_its_Ru_above_the_undisturbed_layer's_highest_heavy_atom_Å": -1.1, "bonded_neighbours_Å": {"O107": "H108 0.96, Si72 1.65, Ru122 2.37", "Ru122": "H97 1.94, C128 2.06, C127 2.07, C129 2.09, C126 2.10, O107 2.37"}, "bader_charges_e": {"O107": -1.42, "Ru122": 0.52}, "gap_eV": {"r²SCAN+rVV10": 1.71, "HSE06-D3(BJ)": 2.57}, "dipole_e_Å": -0.45}], "notes_on_the_results": {"doubts": ["In the learned potential its products didn't keep the equation's bonds while they lay together on the surface, so only their energy apart is given."]}}], "not_searched": ["No attack on the inhibitor was searched, since none of the usual sorts suits it and this precursor.", "The clean face's reaction O–H* + Ru(PhEt)(Et-chd) → O–Ru(Et-chd)(PhEt·H)* wasn't searched here."], "rates": {"celsius": [150, 250, 350], "gas_pressure_Pa": 10, "log10_collisions_with_a_site_per_second": [4.2, 4.1, 4.1], "the_whole_molecule": {"vibrations": "estimated", "entropy_of_adsorption_J_per_mol_K_at_250_C_and_1_bar": -214, "desorption": {"log10_prefactor_per_second_at_250_C": 19.1, "arrhenius_activation_energy_eV_at_250_C": {"r²SCAN+rVV10": 0.68, "rev-vdW-DF2": 0.65, "optB88-vdW": 0.99, "HSE06-D3(BJ)": 0.81, "ωB97M-V": 0.79}, "log10_rate_constant_per_second": {"r²SCAN+rVV10": [11.0, 12.5, "at once"], "rev-vdW-DF2": [11.4, 12.9, "at once"], "optB88-vdW": [7.3, 9.5, 11.1], "HSE06-D3(BJ)": [9.4, 11.3, 12.5], "ωB97M-V": [9.6, 11.5, 12.7], "spread": [4.1, 3.4, null]}}, "log10_share_of_sites_taken_if_it_did_not_react": {"r²SCAN+rVV10": [-6.8, -8.4, -9.5], "rev-vdW-DF2": [-7.2, -8.7, -9.8], "optB88-vdW": [-3.1, -5.4, -7.0], "HSE06-D3(BJ)": [-5.3, -7.2, -8.5], "ωB97M-V": [-5.5, -7.4, -8.6], "spread": [4.1, 3.3, 2.8]}}, "reactions": [{"equation": "O–H* + Ru(PhEt)(Et-chd) → O–Ru(PhEt)(Et-chd·H)*", "note": "By r²SCAN+rVV10 at 250 °C its product mostly falls back, so its rate rests on the assumed further step, and would be higher if that is quicker.", "vibrations": "estimated", "over_its_transition_state_from_the_bound_molecule": {"log10_prefactor_per_second_at_250_C": 12.8, "arrhenius_activation_energy_eV_at_250_C": {"r²SCAN+rVV10": 2.05, "rev-vdW-DF2": 2.1, "optB88-vdW": 1.91, "HSE06-D3(BJ)": 2.2, "ωB97M-V": 2.3}, "log10_rate_constant_per_second": {"r²SCAN+rVV10": [-11.6, -6.9, -3.7], "rev-vdW-DF2": [-12.1, -7.4, -4.1], "optB88-vdW": [-9.9, -5.5, -2.6], "HSE06-D3(BJ)": [-13.3, -8.3, -4.9], "ωB97M-V": [-14.6, -9.3, -5.8], "spread": [4.7, 3.8, 3.2]}}, "log10_reverse_rate_constant_per_second": {"r²SCAN+rVV10": [-2.5, 0.6, 2.7], "rev-vdW-DF2": [-1.3, 1.5, 3.5], "optB88-vdW": [-1.2, 1.6, 3.6], "HSE06-D3(BJ)": [-1.7, 1.2, 3.2], "ωB97M-V": [-5.7, -2.0, 0.5], "spread": [4.5, 3.6, 3.1]}, "log10_rate_of_first_reaching_its_product_per_site_per_second": {"r²SCAN+rVV10": [-18.4, -15.3, -13.2], "rev-vdW-DF2": [-19.3, -16.1, -13.9], "optB88-vdW": [-13.0, -11.0, -9.6], "HSE06-D3(BJ)": [-18.6, -15.5, -13.4], "ωB97M-V": [-20.1, -16.7, -14.4], "spread": [7.1, 5.7, 4.8]}, "log10_rate_per_site_per_second_if_it_were_the_only_reaction": {"r²SCAN+rVV10": [-18.4, -16.0, -15.9], "rev-vdW-DF2": [-19.3, -17.7, -17.4], "optB88-vdW": [-13.0, -12.6, -13.1], "HSE06-D3(BJ)": [-18.6, -16.8, -16.6], "ωB97M-V": [-20.1, -16.7, -15.0], "spread": [7.1, 5.1, 4.3]}}, {"equation": "Ru(PhEt)(Et-chd) → Ru(PhEt)* + Et-chd", "note": "Its energy rises all the way to its products, with no transition state.", "vibrations": "estimated", "log10_rate_per_site_per_second_if_it_were_the_only_reaction": {"r²SCAN+rVV10": [-34.4, -27.0, -22.0], "rev-vdW-DF2": [-35.2, -27.7, -22.6], "optB88-vdW": [-32.2, -25.2, -20.5], "HSE06-D3(BJ)": [-32.9, -25.8, -20.9], "ωB97M-V": [-31.7, -24.9, -20.2], "spread": [3.5, 2.8, 2.4]}}]}}, "run_times": ["annealing of the layer with the learned potential PET-MAD and D3(BJ) (121 atoms): 353 s on 16 vCPUs (AMD EPYC).", "search for the precursor's poses on the layer with the learned potential PET-MAD and D3(BJ) (160 atoms): 1,192 s on 16 vCPUs (AMD EPYC).", "search for the precursor's reaction in the layer with the learned potential PET-MAD and D3(BJ), 2 runs (160 atoms): 3,879 to 4,363 s each on 16 vCPUs (AMD EPYC).", "r²SCAN+rVV10 relaxation of a molecule in the DFT code, with the learned potential PET-MAD choosing the steps (39 atoms): 83 s on 16 vCPUs (AMD EPYC).", "r²SCAN+rVV10 single point of a molecule in the DFT code, with a search for lower electronic states (39 atoms): 59 s on 16 vCPUs (AMD EPYC).", "r²SCAN+rVV10 relaxation, with the learned potential PET-MAD choosing the steps, 10 runs (121 to 160 atoms): 27 to 180 s each on 16 vCPUs (AMD EPYC, Intel Xeon).", "anneals by molecular dynamics, and relaxations with a learned potential, and not DFT, 4 runs (160 atoms): 139 to 178 s each on one shared H100.", "r²SCAN+rVV10 single point, with a search for lower electronic states, 6 runs (121 to 160 atoms): 78 to 277 s each on 16 vCPUs (AMD EPYC, Intel Xeon).", "r²SCAN+rVV10 search for a saddle in the DFT code, with the learned potential PET-MAD choosing the steps, 2 runs (160 atoms): 292 to 331 s each on 16 vCPUs (AMD EPYC).", "r²SCAN+rVV10 held relaxation, with the learned potential PET-MAD choosing the steps, 2 runs (160 atoms): 135 to 155 s each on 16 vCPUs (AMD EPYC).", "r²SCAN+rVV10 relaxation of a molecule in the DFT code, with the learned potential PET-MAD choosing the steps (20 atoms): 47 s on 8 vCPUs (AMD EPYC).", "r²SCAN+rVV10 single point of a molecule in the DFT code, with a search for lower electronic states (20 atoms): 86 s on 8 vCPUs (AMD EPYC).", "rev-vdW-DF2 single point, with a search for lower electronic states (121 atoms): 50 s on 16 vCPUs (AMD EPYC).", "optB88-vdW single point, with a search for lower electronic states (121 atoms): 70 s on 16 vCPUs (AMD EPYC).", "HSE06-D3(BJ) single point, with a search for lower electronic states (121 atoms): 13 s on one H200.", "ωB97M-V single point, with a search for lower electronic states (121 atoms): 31 s on one H200.", "rev-vdW-DF2 single point of a molecule in the DFT code, with a search for lower electronic states (39 atoms): 35 s on 16 vCPUs (AMD EPYC).", "optB88-vdW single point of a molecule in the DFT code, with a search for lower electronic states (39 atoms): 29 s on 16 vCPUs (AMD EPYC).", "HSE06-D3(BJ) single point of a molecule in the DFT code, with a search for lower electronic states (39 atoms): 11 s on one H200.", "ωB97M-V single point of a molecule in the DFT code, with a search for lower electronic states (39 atoms): 32 s on one H100.", "rev-vdW-DF2 single point of a molecule in the DFT code, with a search for lower electronic states (20 atoms): 34 s on 8 vCPUs (AMD EPYC).", "optB88-vdW single point of a molecule in the DFT code, with a search for lower electronic states (20 atoms): 44 s on 8 vCPUs (AMD EPYC).", "HSE06-D3(BJ) single point of a molecule in the DFT code, with a search for lower electronic states (20 atoms): 9 s on one H100.", "ωB97M-V single point of a molecule in the DFT code, with a search for lower electronic states (20 atoms): 18 s on one H200.", "rev-vdW-DF2 single points on 5 structures in the DFT code, with a search for lower electronic states (160 atoms): 419 s on 16 vCPUs (Intel Xeon).", "optB88-vdW single points on 5 structures in the DFT code, with a search for lower electronic states (160 atoms): 201 s on 16 vCPUs (AMD EPYC).", "HSE06-D3(BJ) single points on 5 structures in the DFT code, with a search for lower electronic states (160 atoms): 75 s on one H200.", "ωB97M-V single points on 5 structures in the DFT code, with a search for lower electronic states (160 atoms): 196 s on one H200."]}